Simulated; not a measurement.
{"material": "amorphous Al₇₆Si₂₄ oxynitride with 37% N", "family": "silicate glasses and oxynitrides", "design": {"base": "Al", "second": "Si", "second_percent": 24, "third": null, "third_percent": 0, "fourth": null, "fourth_percent": 0, "nitrogen": 37}, "nominal_atomic_percent": {"Al": 32.11, "N": 21.37, "O": 36.39, "Si": 10.14}, "method": "One cell of this glass, which learned potentials quenched from the melt and DFT then relaxed. One cell's values scatter about the glass's. Springs kept the hot anions from pairing. So fast a quench leaves more disorder than a real glass has, and the composition may really crystallise or unmix. VASP then calculated the cells in r²SCAN+rVV10 at one k-point, without spin. A cell counts as relaxed if no force is over 0.15 eV/Å. A learned potential proposes how the ions follow a strain or a field, and directions in which it slides are pinned. That can leave one cell's modulus a fifth too high. The moduli are Voigt's averages, an upper bound. Neighbours are counted within 1.32 times the cation's usual distance to its three nearest anions, and their means are over the cations. The mean bond length averages each kind of bond's median. The formation energy is from the elements' crystals and molecules, whose runs had their own cutoff and k-meshes, with no correction. The electrons' responses are plain r²SCAN's. The spectrum is of independent electrons on a finer mesh, with the empty bands raised by HSE06's shift. Tauc's line is fitted where α is 30,000 to 200,000 per cm, and no gap is given where it ends well below the cells' lowest transitions. The index is at 633 nm, from ε∞ in a finite field, with that spectrum's dispersion.", "check_against_measurements": {"summary": "Against measurements on dense films and bulk glasses of oxides and oxynitrides, this method's mean error, and its root-mean-square error in a change, were: density 1% low and 5% (45 cases); Young's modulus 18% low and 21% (29 cases); index 1% high and 3% (34 cases); dielectric constant κ 3% low and 37% (76 cases); Tauc gap 13% low and 23% (31 cases, and 1 with no value). Over amorphous materials of all sorts, they were 1% high and 2% for 50 bond lengths, and 1% high and 13% for 53 coordination numbers. No formation energy or thermal conductivity was compared.", "properties": {"density": {"bar": "met", "least_change_taken_as_resolved": "12%"}, "Young's modulus": {"bar": "missed, with an error in a change of 21% (23% among films), against a bar of 11% and 64% for predicting no change", "least_change_taken_as_resolved": "26%"}, "refractive index": {"bar": "missed, with an error in a change of 4.1% among films, against a bar of 3.5% and 19% for predicting no change", "least_change_taken_as_resolved": "7%"}, "dielectric constant κ": {"bar": "missed, with an error in a change of 37% (45% among films), against a bar of 15% and 90% for predicting no change", "least_change_taken_as_resolved": "57%"}, "Tauc gap": {"bar": "missed, with an error in a change of 23%, against a bar of 9% and 39% for predicting no change", "least_change_taken_as_resolved": "26%"}, "mean bond length": {"bar": "missed, with an error in a change of 2.7% among films, against a bar of 2% and 22% for predicting no change", "least_change_taken_as_resolved": "4%"}, "mean coordination number": {"bar": "missed, with an error in a change of 13% (15% among films), against a bar of 10% and 69% for predicting no change", "least_change_taken_as_resolved": "17%"}}}, "atoms_in_the_cell": {"Al": 31, "N": 21, "O": 35, "Si": 10}, "density_g_per_cm3": 3.129, "youngs_modulus_gpa": 220.589, "mean_coordination": 4.415, "mean_bond_length_angstrom": 1.818, "formation_energy_ev_per_atom": -2.417, "static_dielectric_constant": 8.096, "refractive_index": 1.819, "tauc_gap_ev": 4.914, "bulk_modulus_gpa": 158.91, "shear_modulus_gpa": 86.939, "electronic_dielectric_constant": 3.239, "hse06_gap_between_levels_at_gamma_ev": 4.433, "failures": [], "structure_from_the_learned_potential": {"cubic_cell_side_angstrom": 10.157, "positions_angstrom": {"Al": [[1.429, 2.963, 0.912], [4.053, 5.618, 6.92], [8.345, 3.271, 5.604], [8.131, 9.435, 0.357], [6.519, 1.439, 6.22], [1.54, 7.145, 2.571], [2.97, 4.63, 4.225], [9.252, 4.787, 0.092], [0.157, 4.77, 3.06], [3.275, 1.148, 1.857], [1.048, 9.729, 4.033], [3.744, 8.898, 3.873], [0.71, 2.188, 4.97], [6.797, 6.82, 9.98], [3.791, 6.177, 0.164], [6.423, 2.161, 3.687], [9.205, 8.028, 5.685], [1.467, 5.315, 8.695], [8.153, 6.747, 2.338], [10.112, 0.434, 7.09], [6.32, 8.671, 2.925], [7.163, 5.88, 7.059], [3.99, 8.65, 0.763], [5.256, 0.977, 9.176], [10.152, 5.047, 5.962], [8.684, 0.464, 3.438], [7.735, 2.076, 8.74], [9.62, 7.793, 8.874], [5.99, 5.148, 4.189], [7.54, 9.181, 7.713], [0.435, 2.936, 8.157]], "N": [[1.653, 1.039, 0.73], [2.733, 9.102, 9.393], [0.2, 6.71, 5.454], [3.149, 0.492, 3.565], [2.814, 5.734, 5.641], [4.608, 0.308, 0.82], [3.05, 6.288, 8.605], [4.526, 4.622, 3.287], [6.861, 6.884, 3.701], [10.13, 6.121, 9.325], [5.68, 2.501, 2.033], [7.493, 7.745, 6.401], [7.793, 8.113, 9.168], [6.806, 0.342, 2.877], [5.248, 8.754, 5.01], [4.639, 4.598, 0.36], [7.035, 0.727, 10.109], [5.954, 0.138, 7.408], [2.144, 8.081, 4.18], [9.972, 3.815, 4.568], [5.676, 5.904, 5.913]], "O": [[2.775, 7.148, 1.23], [5.121, 7.389, 0.083], [6.515, 5.451, 8.71], [1.967, 8.057, 6.904], [4.642, 8.424, 2.455], [9.688, 8.788, 7.282], [1.827, 5.312, 3.049], [0.214, 1.221, 3.511], [9.053, 3.235, 9.198], [3.021, 2.947, 1.778], [7.824, 5.683, 0.899], [9.86, 6.465, 2.565], [0.004, 3.911, 1.481], [8.464, 4.903, 6.492], [4.473, 4.132, 7.711], [8.47, 0.606, 7.891], [9.295, 9.154, 4.305], [3.566, 0.343, 6.185], [1.055, 1.146, 8.342], [9.876, 2.282, 6.583], [3.603, 1.485, 8.804], [1.536, 3.669, 9.489], [2.563, 2.751, 4.926], [4.419, 8.156, 7.454], [10.011, 9.154, 9.994], [1.067, 8.98, 2.22], [7.814, 1.489, 4.88], [5.189, 1.872, 5.017], [6.041, 2.707, 9.201], [7.25, 2.756, 7.027], [0.958, 4.402, 7.275], [7.085, 3.768, 4.282], [1.006, 0.413, 5.646], [9.135, 0.266, 1.626], [7.494, 8.225, 1.59]], "Si": [[2.341, 0.611, 9.25], [1.827, 7.103, 5.545], [6.275, 7.398, 5.259], [0.467, 9.978, 1.111], [5.358, 4.163, 9.03], [4.77, 9.445, 6.527], [6.121, 0.972, 1.403], [4.564, 3.76, 1.845], [3.566, 1.413, 4.928], [2.941, 7.955, 8.182]]}}, "structure_relaxed_by_dft": {"cubic_cell_side_angstrom": 10.152, "positions_angstrom": {"Al": [[1.43, 2.966, 0.912], [4.05, 5.604, 6.918], [8.343, 3.269, 5.613], [8.126, 9.428, 0.355], [6.513, 1.443, 6.217], [1.539, 7.142, 2.567], [2.967, 4.623, 4.221], [9.24, 4.78, 0.092], [0.157, 4.769, 3.056], [3.267, 1.141, 1.85], [1.049, 9.729, 4.027], [3.743, 8.889, 3.87], [0.698, 2.188, 4.97], [6.79, 6.814, 9.985], [3.785, 6.173, 0.169], [6.429, 2.162, 3.683], [9.205, 8.028, 5.692], [1.47, 5.308, 8.681], [8.145, 6.746, 2.336], [10.106, 0.435, 7.083], [6.322, 8.665, 2.926], [7.17, 5.882, 7.068], [3.989, 8.647, 0.763], [5.257, 0.981, 9.17], [10.151, 5.044, 5.96], [8.675, 0.465, 3.439], [7.727, 2.072, 8.735], [9.621, 7.786, 8.872], [5.992, 5.142, 4.198], [7.54, 9.182, 7.708], [0.437, 2.929, 8.151]], "N": [[1.649, 1.045, 0.723], [2.726, 9.094, 9.393], [0.2, 6.707, 5.448], [3.142, 0.488, 3.56], [2.819, 5.735, 5.634], [4.6, 0.317, 0.816], [3.055, 6.28, 8.596], [4.529, 4.62, 3.293], [6.853, 6.883, 3.701], [10.128, 6.113, 9.322], [5.707, 2.512, 2.027], [7.491, 7.749, 6.4], [7.787, 8.101, 9.159], [6.801, 0.341, 2.88], [5.246, 8.75, 5.008], [4.636, 4.594, 0.363], [7.031, 0.725, 10.097], [5.948, 0.14, 7.404], [2.142, 8.079, 4.174], [9.962, 3.817, 4.566], [5.678, 5.9, 5.921]], "O": [[2.771, 7.146, 1.231], [5.118, 7.384, 0.083], [6.504, 5.447, 8.709], [1.97, 8.055, 6.897], [4.644, 8.426, 2.453], [9.689, 8.783, 7.285], [1.827, 5.311, 3.044], [0.213, 1.223, 3.506], [9.051, 3.226, 9.194], [3.029, 2.939, 1.778], [7.813, 5.676, 0.902], [9.855, 6.469, 2.557], [0.003, 3.91, 1.478], [8.466, 4.899, 6.503], [4.46, 4.118, 7.707], [8.461, 0.605, 7.874], [9.292, 9.154, 4.313], [3.556, 0.334, 6.172], [1.05, 1.144, 8.336], [9.861, 2.285, 6.577], [3.605, 1.472, 8.779], [1.544, 3.665, 9.484], [2.559, 2.755, 4.913], [4.419, 8.158, 7.456], [9.997, 9.151, 9.991], [1.068, 8.985, 2.22], [7.808, 1.487, 4.878], [5.182, 1.862, 5.009], [6.039, 2.706, 9.201], [7.24, 2.76, 7.029], [0.969, 4.39, 7.263], [7.08, 3.763, 4.296], [1.01, 0.423, 5.64], [9.119, 0.266, 1.629], [7.483, 8.217, 1.582]], "Si": [[2.34, 0.607, 9.239], [1.828, 7.097, 5.54], [6.271, 7.392, 5.264], [0.46, 9.981, 1.111], [5.351, 4.159, 9.026], [4.767, 9.443, 6.522], [6.121, 0.974, 1.401], [4.573, 3.758, 1.85], [3.555, 1.412, 4.922], [2.938, 7.947, 8.178]]}}, "run_times": ["melt and quench on the learned potential PET-MAD-S 1.6 (with VASP's single points, to correct its pressure), 6 runs (97 to 104 atoms): 6,340 to 9,197 s each on 4 vCPUs (AMD EPYC).", "r²SCAN+rVV10 relaxation in VASP, 6 runs (97 to 104 atoms): 291 to 444 s each on 16 vCPUs (AMD EPYC).", "r²SCAN response to a field in VASP, 4 runs (97 to 102 atoms): 671 to 1,123 s each on 16 vCPUs (AMD EPYC).", "r²SCAN+rVV10 force constants in VASP, 4 runs (97 to 102 atoms): 355 to 1,195 s each on 16 vCPUs (AMD EPYC, Intel Xeon).", "r²SCAN+rVV10 elastic constants in VASP, 6 runs (97 to 104 atoms): 546 to 845 s each on 16 vCPUs (AMD EPYC).", "HSE06 levels in VASP, 4 runs (97 to 102 atoms): 74 to 148 s each on 16 vCPUs (AMD EPYC).", "r²SCAN optical spectrum in VASP, 4 runs (97 to 102 atoms): 403 to 548 s each on 16 vCPUs (AMD EPYC)."]}